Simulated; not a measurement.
{"formula": "LaCu3S3", "space_group": "R-3", "property": "refractive index and optical absorption", "method": {"name": "r²SCAN by independent particles, moved to HSE06's gap, without excitons, local fields, phonons or spin–orbit coupling", "program": "dft", "known_error": "In our tests on 54 crystals with direct gaps over 1.2 eV, it missed the refractive index measured below the gap by 3% on average, while Abbe numbers were about a quarter too high, and absorption near the edge was often only half the measured."}, "notes": ["r²SCAN misplaces the f levels of La, so the transitions from or to them are unreliable.", "The onsets share the error of HSE06's gap. In our tests on 80 compounds of Cu or Ag, HSE06 missed the measured gap by 0.35 eV on average, and was usually too narrow.", "The remaining notes are on the crystal's structure and ground state.", "r²SCAN puts Cu's and Ag's filled d levels too high, so such a compound's gap is typically 0.6 to 1.1 eV too narrow, and can close."], "structure": {"cell": {"a": 6.753, "c": 20.017}, "sites": [["La", "6c", 0, 0, 0.1665], ["Cu", "18f", -0.0002, 0.3397, 0.6244], ["S", "18f", 0.0004, 0.3307, 0.4106]], "relaxed_in": "r²SCAN", "starting_structure": "a calculated one, made by putting other elements into a structure from the Materials Project or the Crystallography Open Database and relaxing it with the learned potential PET-OMat"}, "values": {"refractive_index_at_long_wavelengths": 2.84, "electronic_permittivity": 8.06, "refractive_index_at_589_nm": 3.24, "refractive_index_at_589_nm_by_polarisation": {"across c": 3.13, "along c": 3.43}, "birefringence_at_long_wavelengths": 0.165, "birefringence_at_589_nm": 0.301, "abbe_number": null, "onset_of_direct_absorption_at_1_per_μm_eV": 2.49, "onset_above_band_gap_eV": 0.48, "onset_of_direct_absorption_at_10_per_μm_eV": 2.64, "direct_absorption_at_589_nm_per_μm": 0, "efficiency_of_an_ideal_solar_cell_0.5_μm_thick_by_direct_absorption_percent": 10.2}, "ground_state": {"method": "r²SCAN", "program": "dft", "energy_above_hull_meV_per_atom": 38, "magnetic_order": "none"}, "notes_on_the_results": {"notes": ["Every transition is moved up by 0.69 eV, which makes the least direct gap 2.36 eV, as in HSE06. The band gap in HSE06 is 2.01 eV, and without phonons nothing is absorbed between the two.", "The transition across r²SCAN's least direct gap, at Γ, is weak: its Kane energy 2|p|²/m is 0.23 eV, as a mean over polarisations (0.35 across c and 0.00 along c). That is summed over the 2 transitions within about 0.03 eV of the lowest. The first transition at that point whose mean Kane energy is 1 eV or more lies 0.23 eV higher.", "Some polarisation reaches 1 per μm at 2.47 eV, and at 2.56 eV all of them do, a spread of 0.09 eV. By axis, it is first reached at 2.56 eV across c and 2.47 eV along c.", "Up to 9 eV, the mean ε₂, smoothed, has peaks of 9.9 at 3.1 eV, 9.5 at 4.0 eV, 6.5 at 6.8 eV and 7.2 at 8.3 eV.", "The mean index rises by 0.7287 from 656 to 486 nm, for an Abbe number of 3.1, which doesn't count, since the crystal absorbs at or near those wavelengths.", "Sunlight (AM1.5G) offers 14.4 mA/cm² above the band gap of 2.01 eV, of which a film 500 nm thick on a mirror, with no reflection at its front, absorbs 6.6 by direct transitions. With only the radiative loss of a perfect absorber with that gap, a film's efficiency would be 10.2%. With so indirect a gap a real film also absorbs with a phonon's help, as silicon does, and could be far more efficient."]}, "run_times": {"this_property": ["HSE06 single point (14 atoms, 4×4×4 k-mesh): 24 s on 16 vCPUs (AMD EPYC).", "r²SCAN single point with independent-particle optics, 2 runs (14 atoms, 4×4×4 k-mesh): 19 s (1 k-point for the optics, 47 empty bands) and 19 min (76 empty bands) on 4 vCPUs (AMD EPYC).", "Together these used 85 vCPU-minutes."]}}